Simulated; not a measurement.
{"formula": "Sr2Pt5Cu5", "space_group": "Pmmm", "property": "electric field gradients and quadrupole couplings", "method": {"name": "r²SCAN", "program": "dft", "known_error": "These runs use's own PAW data, which differ from the ground state's."}, "notes": ["The gradients are for atoms at rest. Vzz is the tensor's principal value of largest size. A coupling is the size of eQVzz/h, for the isotope's tabulated quadrupole moment Q (Stone, IAEA, INDC(NDS)-0833, 2021). A site's number counts its element's sites in the structure's order.", "Spin–orbit coupling is left out, which can move the gradients at and beside Pt. In our tests it moved some heavy elements' by next to nothing, and Bi's in Bi₂Se₃ by over half."], "structure": {"cell": {"a": 4.079, "b": 5.48, "c": 9.139}, "sites": [["Sr", "1a", 0, 0, 0], ["Sr", "1g", 0, 0.5, 0.5], ["Pt", "1d", 0.5, 0, 0.5], ["Pt", "4v", 0.5, 0.2523, 0.2432], ["Cu", "1f", 0.5, 0.5, 0], ["Cu", "2q", 0, 0, 0.331], ["Cu", "2r", 0, 0.5, 0.158]], "relaxed_in": "r²SCAN", "starting_structure": "a calculated one from the Alexandria database"}, "values": {"sites": {"Sr1": {"Vzz_1e21_V_per_m2": -3.07, "asymmetry": 0.75, "isotope": "87Sr", "quadrupole_coupling_size_MHz": 22.7, "highest_NQR_line_MHz": 3.6}, "Sr2": {"Vzz_1e21_V_per_m2": 2.93, "asymmetry": 0.11, "isotope": "87Sr", "quadrupole_coupling_size_MHz": 21.6, "highest_NQR_line_MHz": 3.6}, "Pt1": {"Vzz_1e21_V_per_m2": -23.9, "asymmetry": 0.7, "Vzz_axis": "along c"}, "Pt2": {"Vzz_1e21_V_per_m2": -28.5, "asymmetry": 0.59, "Vzz_axis": "at 53° to its shortest bond (to Cu)"}, "Cu1": {"Vzz_1e21_V_per_m2": -5.76, "asymmetry": 0.33, "isotope": "63Cu", "quadrupole_coupling_size_MHz": 30.6, "highest_NQR_line_MHz": 15.6}, "Cu2": {"Vzz_1e21_V_per_m2": -5.79, "asymmetry": 0.04, "isotope": "63Cu", "quadrupole_coupling_size_MHz": 30.8, "highest_NQR_line_MHz": 15.4}, "Cu3": {"Vzz_1e21_V_per_m2": -6.26, "asymmetry": 0.34, "isotope": "63Cu", "quadrupole_coupling_size_MHz": 33.3, "highest_NQR_line_MHz": 17.0}}}, "ground_state": {"method": "r²SCAN", "program": "dft", "energy_above_hull_meV_per_atom": 0, "magnetic_order": "none"}, "notes_on_the_results": {"notes": ["By Löwdin's projections in the DFT code, Pt1's d orbitals hold 9.12 electrons, and dxy + dx²−y² − (dxz + dyz)/2 − dz² is +0.19, with z along the axis of Vzz; Pt2's d orbitals hold 9.15 electrons, and dxy + dx²−y² − (dxz + dyz)/2 − dz² is +0.17, with z along the axis of Vzz. These counts move charge from anions to cations, so they compare only between sites with like neighbours, and to about 0.03 electron. A positive imbalance makes Vzz more positive, but uneven p orbitals, which aren't counted, often outweigh it.", "The gradient at Pt1 and Pt2 is what is left of large parts that cancel.", "At Sr1, Sr2, Cu1, Cu2 and Cu3, a coarser mesh of k-points may change the gradient by up to a quarter, or by 0.04 × 10²¹ V/m² where it is small.", "We haven't compared a gradient at Pt1 and Pt2 with measurement, so the known error doesn't cover it."]}, "run_times": {"this_property": ["r²SCAN single point with electric field gradients (12 atoms, 880 k-points): 64 s on 4 vCPUs (Intel Xeon).", "r²SCAN single point with electric field gradients on a coarser k-mesh as a check (12 atoms, 432 k-points): 66 s on 4 vCPUs (Intel Xeon).", "r²SCAN single point (12 atoms, 432 k-points): 47 s on 4 vCPUs (AMD EPYC).", "Together these used 12 vCPU-minutes."]}}